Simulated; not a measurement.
{"formula": "CsK2TlBr4", "space_group": "P2/m", "property": "orbital make-up of the electronic states", "method": {"name": "r²SCAN+rVV10, with Löwdin's projections of the states", "program": "our DFT code", "known_error": "In our tests on 61 crystals, our DFT code and VASP agreed within 0.05 eV on a centre and 1 point on a share nine times in ten, but another choice of orbitals often changes a share by 10 to 60% of itself, and typically moves a centre by 0.1 eV, or by 0.3 for an early metal's d and 0.7 for a metal's p."}, "notes": ["Our DFT code projects the states on free atoms' orbitals, made orthogonal by Löwdin's method, and our own script averages over energy, so counts and shares are approximate.", "A shell's centre is the mean energy of the middle 80% of its filled states, over all its element's atoms, and its marks are the means around their 10% and 90% points. Its count includes its share of the bonds, so a formally empty shell has one too.", "Energies are from the valence-band top, and states are counted down to −17 eV. A shell may have gaps between its marks, so its centre is a mean and needn't be a level. Weight in a distant band can pull a mark far out, and the centre too.", "The shares of the highest filled and the lowest empty state are means over any states that are degenerate with them. Those within 0.3 eV can differ, since a flatter band nearby can outweigh that state.", "The rest of the states lies in shells that aren't named, such as most elements' outer s, or in no orbital, as between the atoms. Most metals' empty p shells aren't projected on, so their neighbours' counts and shares take in part of that weight.", "The empty d shell of Cs isn't projected on, so the other atoms' shares take in part of that weight.", "These states are calculated without spin–orbit coupling, which would split Br 4p, Cs 5p and Tl 6p.", "The remaining notes are on the crystal's structure and ground state.", "Without spin–orbit coupling, the gap in r²SCAN+rVV10 of a halide of Tl or Pb is typically about 10% too narrow.", "With spin–orbit coupling a gap in r²SCAN+rVV10 is usually too narrow, so it needn't be nearer the real one than the gap without."], "values": {"filled_shells": {"Cs 5p": {"electrons_per_atom": 6.0, "centre_eV": -6.7, "lower_mark_eV": -6.8, "upper_mark_eV": -6.4}, "K 3p": {"electrons_per_atom": 6.0, "centre_eV": -11.99, "lower_mark_eV": -12.3, "upper_mark_eV": -11.7}, "Tl 6s": {"electrons_per_atom": 1.9, "centre_eV": -3.34, "lower_mark_eV": -4.0, "upper_mark_eV": -0.1}, "Tl 6p": {"electrons_per_atom": 0.8, "centre_eV": null, "lower_mark_eV": null, "upper_mark_eV": -1.1}, "Br 4p": {"electrons_per_atom": 5.7, "centre_eV": -1.01, "lower_mark_eV": -1.6, "upper_mark_eV": -0.5}}, "shares_within_0.3_eV_of_the_valence_band_top_percent": {"Br 4p": 76, "Tl 6s": 22, "the rest": 2}, "shares_within_0.3_eV_of_the_conduction_band_bottom_percent": {"Tl 6p": 63, "Br 4p": 6, "the rest": 30}, "shares_of_the_highest_filled_state_percent": {"Br 4p": 78, "Tl 6s": 21, "the rest": 1}, "shares_of_the_lowest_empty_state_percent": {"Tl 6p": 60, "Br 4p": 5, "the rest": 35}}, "structure": {"cell": {"a": 8.189, "b": 4.722, "c": 8.329, "beta": 109.04}, "sites": [["Cs", "1a", 0, 0, 0], ["K", "1f", 0, 0.5, 0.5], ["K", "1g", 0.5, 0, 0.5], ["Tl", "1e", 0.5, 0.5, 0], ["Br", "2m", 0.2566, 0, 0.7372], ["Br", "2n", 0.2689, 0.5, 0.2714]], "relaxed_in": "r²SCAN+rVV10", "starting_structure": "a calculated one from the Alexandria database"}, "ground_state": {"method": "r²SCAN+rVV10", "program": "our DFT code", "energy_above_hull_meV_per_atom": 32, "magnetic_order": "none"}, "notes_on_the_results": {"notes": ["Part of Tl 6p lies far down, among the s bands, which pull its lower mark down to −13.3 eV, and can pull its centre too, which comes out at −2.95 eV, so neither is given as a value.", "The highest energy at which Cs 5p holds most of the states is −6.60 eV, and the next band begins 2.50 eV above that. The highest energy at which K 3p holds most of the states is −11.65 eV, and the next band begins 1.85 eV above that."]}, "run_times": {"this_property": ["Our DFT code, r²SCAN+rVV10 single point with density of states (8 atoms, 96 k-points, 588-point k-mesh for the density of states): 19 s on 16 vCPUs (Intel Xeon)."]}}